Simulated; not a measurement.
{"formula": "Sr4Ti3Nb2O15", "space_group": "R-3m", "property": "electric field gradients and quadrupole couplings", "method": {"name": "r²SCAN", "program": "dft", "known_error": "In our tests on 74 crystals, 83 quadrupole couplings of various elements lay typically 10% from the measured ones, and within 25% four times in five, though small ones can be far off."}, "notes": ["The gradients are for atoms at rest. Vzz is the tensor's principal value of largest size. A coupling is the size of eQVzz/h, for the isotope's tabulated quadrupole moment Q (Stone, IAEA, INDC(NDS)-0833, 2021). A site's number counts its element's sites in the structure's order.", "The remaining notes are on the crystal's structure and ground state.", "The gap in r²SCAN is typically 20 to 30% too narrow, by our tests."], "values": {"sites": {"Sr1": {"Vzz_1e21_V_per_m2": 0.152, "asymmetry": 0.0, "isotope": "87Sr", "quadrupole_coupling_size_MHz": 1.12, "highest_NQR_line_MHz": 0.187}, "Sr2": {"Vzz_1e21_V_per_m2": -0.81, "asymmetry": 0.0, "isotope": "87Sr", "quadrupole_coupling_size_MHz": 5.97, "highest_NQR_line_MHz": 0.996}, "Ti1": {"Vzz_1e21_V_per_m2": 0.135, "asymmetry": 0.0, "isotope": "49Ti", "quadrupole_coupling_size_MHz": 0.807, "highest_NQR_line_MHz": 0.173}, "Ti2": {"Vzz_1e21_V_per_m2": 0.82, "asymmetry": 0.0, "isotope": "49Ti", "quadrupole_coupling_size_MHz": 4.89, "highest_NQR_line_MHz": 1.05}, "Nb": {"Vzz_1e21_V_per_m2": -2.53, "asymmetry": 0.0, "Vzz_axis": "along c", "isotope": "93Nb", "quadrupole_coupling_size_MHz": 19.5, "highest_NQR_line_MHz": 3.26}, "O1": {"Vzz_1e21_V_per_m2": -2.16, "asymmetry": 0.38, "isotope": "17O", "quadrupole_coupling_size_MHz": 1.34, "highest_NQR_line_MHz": 0.391}, "O2": {"Vzz_1e21_V_per_m2": -1.82, "asymmetry": 0.49, "isotope": "17O", "quadrupole_coupling_size_MHz": 1.13, "highest_NQR_line_MHz": 0.325}, "O3": {"Vzz_1e21_V_per_m2": 1.86, "asymmetry": 0.17, "isotope": "17O", "quadrupole_coupling_size_MHz": 1.15, "highest_NQR_line_MHz": 0.344}}}, "structure": {"cell": {"a": 5.551, "c": 34.091}, "sites": [["Sr", "6c", 0, 0, 0.0988], ["Sr", "6c", 0, 0, 0.3013], ["Ti", "3a", 0, 0, 0], ["Ti", "6c", 0, 0, 0.4], ["Nb", "6c", 0, 0, 0.2001], ["O", "9d", 0.5, 0, 0.5], ["O", "18h", 0.1634, 0.8366, 0.2357], ["O", "18h", 0.1666, 0.8334, 0.0331]], "relaxed_in": "r²SCAN", "starting_structure": "a calculated one from the Materials Project"}, "ground_state": {"method": "r²SCAN", "program": "dft", "energy_above_hull_meV_per_atom": 31, "magnetic_order": "none"}, "notes_on_the_results": {"notes": ["By Löwdin's projections, Nb's d orbitals hold 3.03 electrons, and dxy + dx²−y² − (dxz + dyz)/2 − dz² is −0.02, with z along the axis of Vzz. These counts move charge from anions to cations, so they compare only between sites with like neighbours, and to about 0.03 electron. A positive imbalance makes Vzz more positive, but uneven p orbitals, which aren't counted, often outweigh it."]}, "run_times": {"this_property": ["r²SCAN single point with electric field gradients (24 atoms, 196 k-points): 10 s on 16 vCPUs (AMD EPYC).", "r²SCAN single point (24 atoms, 196 k-points): 14 s on 16 vCPUs (AMD EPYC).", "Together these used 6.4 vCPU-minutes."]}}